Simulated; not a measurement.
{"formula": "MnHf3Te8", "space_group": "R-3m", "property": "band gap", "method": {"name": "HSE06, without phonons or spin–orbit coupling", "program": "dft", "known_error": "In our tests HSE06 left no gap in two magnets that are measured to have one of about 1 eV or more."}, "notes": ["The calculation keeps the crystal's symmetry, so it could miss a gap that needs orbitals or charges to order, or atoms to pair.", "The remaining notes are on the crystal's structure and ground state.", "r²SCAN+rVV10 can give a metal moments that are too large, or that the real one lacks, and can choose the wrong order."], "values": {"band_gap_eV": 0.0}, "structure": {"cell": {"a": 7.857, "c": 20.676}, "sites": [["Mn", "3a", 0, 0, 0], ["Hf", "9e", 0.5, 0, 0], ["Te", "6c", 0, 0, 0.2481], ["Te", "18h", 0.1627, 0.8373, 0.0833]], "relaxed_in": "r²SCAN+rVV10", "starting_structure": "a calculated one from the Alexandria database"}, "ground_state": {"method": "r²SCAN+rVV10", "program": "dft", "energy_above_hull_meV_per_atom": 39, "band_gap_eV": 0.0, "band_gap_with_spin_orbit_eV": 0.0, "magnetic_order": "ferromagnetic"}, "notes_on_the_results": {"notes": ["Neither spin has a gap at the Fermi level in HSE06.", "The remaining notes are on the crystal's structure and ground state.", "The crystal's relaxation began in space group C2/m with 12 atoms in the primitive cell, and ended within 0.03 Å of the higher symmetry of space group R-3m."]}, "run_times": {"this_property": ["HSE06 single point with band energies (12 atoms, 48 k-points, bands at 8 k-points, spin-polarised): 2.9 min on 16 vCPUs (Intel Xeon).", "HSE06 single point with band energies (12 atoms, 48 k-points, bands at 8 k-points, spin-polarised): 3.3 min on 32 vCPUs (Intel Xeon).", "PBEsol+U single point, 2 runs (12 atoms, 8 k-points, spin-polarised): 8 to 10 s each on 4 vCPUs (Intel Xeon).", "PBEsol+U search for the lowest filling of the orbitals (12 atoms, 8 k-points, spin-polarised, light settings): 14 s on 4 vCPUs (Intel Xeon).", "Together these used 2.6 vCPU-hours."]}}